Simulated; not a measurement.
{"what": "Modifying a surface, as before an etch: N replaced by 3 F, on a rearranged form of amorphous Si₃N₄ with F and NH", "coverage": "3 exchanges in the cell, which is 2.6 per nm²", "series": "The coverage changes, through 1, 2, 3, 4 and 6 in the cell.", "method": "Plane-wave PAW DFT in our DFT code, with a smooth cutoff centred on 570 eV, a Γ-centred 2×2 mesh, a dipole correction, and Gaussian smearing of 0.02 eV, extrapolated to zero. Slabs and gases were relaxed in r²SCAN+rVV10. RPBE, rev-vdW-DF2 and HSE06 are single points on the r²SCAN+rVV10 structures and lattice, and of those only rev-vdW-DF2 has dispersion. The cell keeps the untreated lattice, so a modified layer can be strained. Energies have no zero-point, thermal or spin–orbit terms, and none is a barrier. Each slab's energy had a search for lower electronic states, spin-polarised ones included (a lighter one in HSE06). Each gas is the lowest of a few shapes, in each functional's own lowest spin, which needn't be the measured ground state.", "starting_surface": "F₅H₁₈N₄₁Si₃₁, over 116.4 Å². The slab was cut from a glass that learned NEP potentials quenched from the melt, and that r²SCAN+rVV10 relaxed to zero stress. Its lower part is held, and the cut bonds there are capped with H. The learned PET-MAD-S 1.6 annealed both the glass and the slab's top, and r²SCAN+rVV10 then chose among several forms. This is one patch of 1.2 nm² of one glass, whose sites differ from each other and from other patches'. Its top has tetrahedra that share an edge, which may be unusually reactive. All that, and any count in its name, describes the surface as it was first made. A further search with nothing added, on learned potentials and then in DFT, found a rearranged form, which is the start here. Its energy against the first, in eV a cell, is -1.71 in r²SCAN+rVV10, -2.03 in RPBE and -1.61 in rev-vdW-DF2. Back bonds broken: 8 Si–N. New ones: 8 Si–N. Pairs of tetrahedra that share an edge, which may be unusually reactive: 7, against 5 at first. Some H has gone into the slab, down to 1.8 Å under the first form's top cation. Atoms other than H, N, O, S and halogens that lie over 1.2 Å from the first places that they best match: 5 Si (up to 2.2 Å; 1 lifted, by up to 1.9). A real surface needn't have this form.", "search": "Basin hopping with short anneals, on the learned potentials PET-MAD-XS and PET-MAD-S (1.6), which have no spin, tried 7,205 structures, with the added atoms on the surface, in its bonds and beneath it. From the lowest, 200 more were tried on another learned potential. The lowest from a search that began on the surface as it was first made was a start and a candidate too. The lowest structures at a neighbouring coverage (after a further search) were also tried here, first on a learned potential. The structure shown was missed by this coverage's own search, and found by a further search from a neighbouring coverage's lowest. The surface's own atoms could move, but none was added or lost beyond the exchange, which fixes only the net composition. A structure didn't count if a molecule had come off, if two like added atoms had bonded, if one lay among the held atoms, or if it stood over 6 Å above the starting top. DFT calculated 25 of them and relaxed 18, with PET-MAD-S choosing the optimiser's steps. The lowest in this cell needn't be the real surface's form, nor one that it can reach.", "known_errors": "This surface's values haven't been checked against measurements. On elemental metals, r²SCAN+rVV10 overbound 14 measured adatoms by a mean 12% of their bonds (0.41 eV), and RPBE erred by 5%. Against nine measured enthalpies of reactions among main-group gases, the bare electronic energies were off by a mean 2% (0.16 eV) in r²SCAN+rVV10, 8% in RPBE, 5% in rev-vdW-DF2 and 2% in HSE06. Against four of tungsten's fluorides, which also lack spin–orbit coupling, r²SCAN+rVV10 overbound by a mean 7% (0.9 eV). Removal energies haven't been checked against measurements, and aren't etch rates. They can jump by several eV between coverages, with how well the hole heals. Of about 1,600 whose remaining atoms another calculation also reached, a fifth were over 10% lower with the rest in its lowest known form. RPBE's removal energies can be far below the others'. In one test each on Si, TiN and HfO₂, relaxing the slabs in RPBE at its own volume raised them by 1, 5 and 19% (up to 0.65 eV), which closed under a fifth of that difference. A second search, twice as hard and from another seed, ended over 0.05 eV a cell above or below the first in 3 of 78 plain overlayers, and in 33 of 76 rebuilt layers. Those 33 differed by a median 3% of the mean reaction energy (0.04 eV), and four by over 10%. On the same structures and one k-point, VASP differed from our DFT code by a mean 0.7% in both 173 reaction energies (0.01 eV) and 100 removal energies (0.03 eV). Lower structures can still have been missed. A rebuilt layer's shift of levels depends on the structure that its search ended in, which all the methods share. In 76 such layers a second search moved it by a mean 22% (0.24 eV) in r²SCAN+rVV10, and by up to 2 eV, with a change of sign. It moved 78 plain overlayers' shifts by a mean 4%, and seven of those by 0.05 to 0.5 eV.", "lowest_structure_in_r²SCAN+rVV10": "Back bonds broken in the cell, besides those of the atoms that were exchanged: 1. Added atoms that lie beneath a neighbour: 0. Atoms other than H, N, O, S and halogens that lie over 1.2 Å from the starting places that they best match: 3 Si (up to 2.1 Å; 1 lifted by over 1.5 Å, and at most 1.6).", "reaction_energies_eV (negative is downhill)": [{"reaction": "N(surface) + 3 HF(g) → 3 F(surface) + NH₃(g)", "mean_from_the_starting_surface": {"r²SCAN+rVV10": -4.22, "RPBE": -3.36, "rev-vdW-DF2": -3.72, "HSE06": -3.77}, "methods_on_its_sign": "they agree", "mean_from_2_to_3_in_the_cell": {"r²SCAN+rVV10": -3.13, "RPBE": -2.49, "rev-vdW-DF2": -2.74, "HSE06": -2.74}}, {"reaction": "N(surface) + 3/2 F₂(g) → 3 F(surface) + 1/2 N₂(g)", "mean_from_the_starting_surface": {"r²SCAN+rVV10": -11.66, "RPBE": -10.65, "rev-vdW-DF2": -11.01, "HSE06": -11.38}, "methods_on_its_sign": "they agree"}], "taking_off_an_atom": {"about": "The energy to take one atom of the surface into the gas, alone or with ligands from within 5 Å. PET-MAD-S ranked up to 12 unlike atoms that have enough within that reach, mostly with only their own and the nearest others, and DFT relaxed what the easiest of those left behind. That had no further search, so each value is an upper bound on its reaction's energy in this cell. A lone atom was taken from a modified site. Bonds and moves are net changes, since a like atom can drop into the hole. Only these products were tried.", "from_this_surface": [{"leaves_as": "SiF₄(g)", "its_unpaired_electrons_in_r²SCAN+rVV10": 0, "energy_eV": {"r²SCAN+rVV10": 5.48, "RPBE": 3.41, "rev-vdW-DF2": 4.83, "HSE06": 4.74}, "methods_on_the_sign": "they agree", "bonds_cut": {"Si–N": 2, "Si–F": 2}, "net_bonds_gained_by_the_rest": {"Si–N": 1}, "its_ligands": "It had 2 of its 4 ligands, and took 2 from other atoms.", "atoms_tried": 5, "largest_move_of_the_rest_Å": 0.78, "with_the_rest_in_its_lowest_known_form": {"about": "Another calculation reached a lower structure of the remaining atoms, by taking SiF₄ off the surface with N replaced by 3 F (3 in the cell), in another structure of that surface. Getting there from this one may take several hops, which weren't calculated.", "energy_eV": {"r²SCAN+rVV10": 3.36, "RPBE": 1.9, "rev-vdW-DF2": 2.85, "HSE06": 2.74}}}]}, "the_modified_layer": {"about": "All in r²SCAN+rVV10, as means over each group. For the surface's own atoms, two numbers are the values before and after the modification. Bonds are judged by distance. A back bond joins two of the starting surface's atoms, other than H and terminal groups, and counts as broken once it's 25% longer or another atom has gone into it. ICOHP (more negative for a stronger covalent bond, and not a bond energy) and the bond order ICOBI come from our DFT code's own, still provisional projection, and compare only between bonds of the same elements. Bader's charges are left out where their basins are in doubt. Löwdin's depend on the projection, and show only trends.", "added_atoms": [{"atoms": "9 F, bonded to 1 Si", "height_over_those_Å": 0.6, "Bader_charge_e": -0.87, "Löwdin_charge_e": -0.47, "F–Si": {"length_Å": 1.586, "ICOHP_eV": -8.83, "ICOBI": 0.65}}], "lowest_and_highest_added_atom_over_the_starting_top_Å": [-3.48, 0.24], "mean_distance_to_the_nearest_like_added_atom_Å": {"F": 2.85}, "the_surface's_atoms": [{"atoms": "7 Si, bonded to 1 F of the added atoms", "rise_Å": 0.31, "Bader_charge_e": [3.21, 3.28], "change_of_Löwdin_charge_e": 0.16, "back_bonds_an_atom": {"before": 3.4, "kept": 2.4, "broken": 0.1, "lost_in_the_exchange": 0.9}, "kept_back_bonds": {"to": "N", "length_Å": [1.748, 1.719], "ICOHP_eV": [-7.9, -8.26], "ICOBI": [0.785, 0.798]}}, {"atoms": "1 lifted Si, bonded to 2 F of the added atoms", "rise_Å": 1.62, "Bader_charge_e": [3.2, 3.31], "change_of_Löwdin_charge_e": 0.3, "back_bonds_an_atom": {"before": 4.0, "kept": 2.0, "lost_in_the_exchange": 2.0}, "kept_back_bonds": {"to": "N", "length_Å": [1.752, 1.711], "ICOHP_eV": [-7.74, -8.56], "ICOBI": [0.784, 0.829]}}], "broken_back_bonds_in_the_cell": 1}, "levels_eV": {"about": "The edges are the highest filled and lowest empty levels on the mesh, from the vacuum over the top face. The whole slab's are often states of its untreated back, so the upper half's take only levels with a third or more of their weight above about the starting slab's middle, and can jump by 1 eV or more as a level crosses that share. They are a thin slab's, which may be surface states, and aren't the bulk's ionisation energy or electron affinity.", "edges": {"r²SCAN+rVV10": {"before": {"whole_slab": [-6.5, -2.21], "upper_half": [-6.5, -2.21]}, "after": {"whole_slab": [-7.15, -2.54], "upper_half": [-7.38, -1.99]}}, "HSE06": {"before": {"whole_slab": [-7.16, -2.02], "upper_half": [-7.16, -2.02]}, "after": {"whole_slab": [-7.84, -2.57], "upper_half": [-8.1, -1.68]}}}, "rise_of_the_vacuum_level_over_the_held_atoms'_potential": {"r²SCAN+rVV10": 0.57, "RPBE": 0.56, "rev-vdW-DF2": 0.54, "HSE06": 0.6}}, "other_structures": {"others_that_r²SCAN+rVV10_relaxed_to_within_0.01_to_0.2_eV_a_cell": 3, "some_with_other_sites_or_bonds (which needn't be the next lowest)": [{"r²SCAN+rVV10_energy_above_this_one_eV_a_cell": 0.72, "added_atoms": "8 F bonded to 1 Si; 1 F bonded to 1 H. Broken bonds of the surface's own: 1."}, {"r²SCAN+rVV10_energy_above_this_one_eV_a_cell": 1.32, "added_atoms": "8 F bonded to 1 Si; 1 F bonded to 1 H. Broken bonds of the surface's own: 0."}]}, "structure": {"about": "Relaxed in r²SCAN+rVV10, in Cartesian Å, and without its 30 deepest atoms.", "cell": [[10.728, 0.0, 0.0], [0.593, 10.854, 0.0], [0.0, 0.0, 28.0]], "added": ["F 1.26 9.70 11.35", "F 2.87 3.77 10.84", "F 4.09 1.61 10.75", "F 9.41 0.10 10.38", "F 0.50 3.88 10.27", "F 6.59 3.18 9.83", "F 5.42 8.58 8.85", "F 10.78 4.53 7.78", "F 9.77 1.57 7.63"], "others": ["F 3.37 10.54 12.40", "H 0.50 1.76 11.89", "F 8.07 9.66 11.24", "N 1.22 1.54 11.20", "Si 2.38 10.79 11.19", "F 5.82 10.32 10.46", "Si 1.72 2.86 10.26", "F 7.13 7.28 9.98", "Si 8.68 10.22 9.91", "Si 4.19 0.39 9.74", "N 3.24 10.50 9.73", "F 8.99 2.86 9.57", "H 9.00 5.44 9.38", "N 7.26 0.62 9.10", "Si 7.64 2.31 9.01", "N 9.01 8.87 8.88", "Si 8.00 7.45 8.68", "N 2.13 2.41 8.65", "N 8.85 5.99 8.54", "H 5.03 3.89 8.50", "Si 2.53 9.85 8.32", "N 4.65 1.03 8.22", "N 0.85 10.12 8.15", "N 3.01 8.17 8.10", "H 1.28 2.39 8.09", "H 1.98 5.11 8.07", "Si 10.34 8.97 7.79", "N 4.44 3.72 7.70", "Si 3.55 2.29 7.66", "Si 4.66 7.87 7.66", "Si 6.29 0.83 7.65", "N 11.06 7.41 7.61", "Si 10.14 5.94 7.43", "N 7.18 2.33 7.36", "N 2.36 5.58 7.26", "N 5.07 6.26 7.24", "N 7.25 7.59 7.14", "Si 1.96 7.23 7.10", "Si 10.38 0.31 6.86", "Si 3.93 5.08 6.85", "N 3.06 10.48 6.83", "N 9.89 9.95 6.37", "N 7.08 10.63 6.32", "Si 6.49 6.24 6.24", "N 5.04 8.75 6.20", "Si 6.76 8.95 6.16", "N 2.98 2.22 6.01", "N 7.30 4.76 5.92", "Si 7.42 3.05 5.84", "N 9.81 5.97 5.78", "Si 3.50 9.26 5.66", "Si 2.15 0.76 5.61", "N 0.45 1.14 5.56", "N 2.37 7.85 5.54", "N 3.94 4.81 5.14", "N 9.09 3.27 4.99", "Si 8.70 4.95 4.91", "N 7.90 8.59 4.90", "N 6.38 2.14 4.84", "Si 9.29 9.66 4.78", "Si 2.89 3.43 4.77", "Si 6.70 0.46 4.71"]}, "run_times": ["r²SCAN+rVV10 relaxation of the starting surface in our DFT code, with other functionals' single points, 2 runs (95 atoms): 341 to 442 s each on 16 vCPUs (AMD EPYC, Intel Xeon 6975P-C).", "r²SCAN+rVV10 relaxations of a gas in our DFT code, with other functionals' single points, 5 runs (2 to 5 atoms): 56 to 1,851 s each on 8 vCPUs (AMD EPYC).", "relaxations with the treatment undone, on the learned potential PET-MAD-S (1.6): 133 s on 16 vCPUs (AMD EPYC 9755).", "HSE06 single points in our DFT code, from r²SCAN+rVV10's states, 2 runs (95 to 101 atoms): 28 to 48 s each on one H100.", "basin hopping on the learned potentials PET-MAD-XS and PET-MAD-S (1.6), 9 runs (101 atoms): 1,296 to 2,740 s each on 16 vCPUs (AMD EPYC, Intel Xeon).", "random changes to structures, with no calculation: 13 s on 4 vCPUs (AMD EPYC).", "relaxations with a learned potential, and not DFT, 5 runs (101 atoms): 2 to 52 s each on one shared H100.", "r²SCAN+rVV10 relaxations of a coverage's candidates in our DFT code, with other functionals' single points, 2 runs (101 atoms): 802 to 2,864 s each on 16 vCPUs (AMD EPYC 9755, Intel Xeon Platinum 8488C).", "r²SCAN+rVV10 relaxations of the surfaces that products leave behind, in our DFT code, with other functionals' single points (96 atoms): 962 s on 16 vCPUs (Intel Xeon 6975P-C)."]}